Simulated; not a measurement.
{"formula": "Rb2TaBr4F2", "space_group": "C2/m", "property": "magnetic ground state among collinear orders", "method": {"name": "r²SCAN+rVV10", "program": "dft", "known_error": "On insulators without a U in our tests, it told rightly whether a magnet has a net moment or is an antiferromagnet in 124 of 135, missed measured ordered moments by 0.4 μB on average, and gave an order to 9 of 22 that really have none. Its competing phases and elements may have used any of our builds. Put on one zero, their energies agreed within 0.13 meV per atom in nine of ten, but about one magnetic run in fifty ended in another state."}, "notes": ["The moments are spins alone, and a site's is that within a sphere whose radius is about 0.4 of its atom's shortest bond. That holds only a third to three quarters of a 4d or 5d ion's spin.", "The values with spin–orbit coupling rest on a further run, with no atom moved and the spins started along c. All the others leave it out.", "Without a U, the gap in r²SCAN+rVV10 of a compound with moments on an open d shell can be several times too narrow.", "The magnetic orders were compared without spin–orbit coupling, which is strong on Ta, and can change which is lowest."], "caution": "Some of these results are doubtful; see the notes after them.", "values": {"magnetic_order": "antiferromagnetic", "kind_of_order_is_decided_in_this_method": true, "net_moment_μB_per_formula_unit": 0.0, "site_moments_μB": {"Ta": [0.33, -0.33]}, "with_spin_orbit": {"sizes_of_spin_moments_μB": {"Ta": 0.32}}, "without_it_on_the_same_k_points": {"sizes_of_spin_moments_μB": {"Ta": 0.33}}, "list_of_orders": [{"order": "the ground state's order (spins opposed in all of the Ta–Ta pairs at 6.95 Å and none at 7.00 Å)", "energy_meV_per_magnetic_atom": -6.6}, {"order": "spins opposed in none of the Ta–Ta pairs at 6.95 Å and all at 7.00 Å", "energy_meV_per_magnetic_atom": -6.5}, {"order": "spins opposed in none of the Ta–Ta pairs at 6.95 Å and half at 7.00 Å", "energy_meV_per_magnetic_atom": -3.4}, {"order": "spins opposed in all of the Ta–Ta pairs at 6.95 Å and half at 7.00 Å", "energy_meV_per_magnetic_atom": -3.3}, {"order": "parallel spins", "energy_meV_per_magnetic_atom": 0}]}, "structure": {"cell": {"a": 9.266, "b": 10.496, "c": 6.953, "beta": 130.28}, "sites": [["Rb", "4g", 0, 0.2116, 0], ["Ta", "2c", 0, 0, 0.5], ["Br", "4h", 0, 0.2483, 0.5], ["Br", "4i", 0.2893, 0, 0.9797], ["F", "4i", 0.1558, 0, 0.4098]], "relaxed_in": "r²SCAN+rVV10", "starting_structure": "a calculated one, made by putting other elements into a structure from the Materials Project or the Crystallography Open Database and relaxing it with the learned potential PET-OMat"}, "ground_state": {"method": "r²SCAN+rVV10", "program": "dft", "energy_above_hull_meV_per_atom": 16}, "notes_on_the_results": {"notes": ["By their coarse meshes of k-points, the list's energies can be several meV off.", "Spins are opposed in all of the Ta–Ta pairs at 6.95 Å and in none at 7.00 Å. The spins form alternating (001) layers, 5.3 Å apart. With its spins parallel, the net moment is 1.00 μB per formula unit, which counts the spin outside the spheres too.", "This is the lowest state found from seven collinear starts. The list's distances and energies, per Ta, are from rougher runs with fewer k-points, on the structure relaxed from parallel spins. With the full k-points, and relaxed only where that promised a gain, this state lies 6.6 meV per Ta below parallel spins. Relaxing this order promised next to no gain, so its structure is the one to which the parallel start relaxed. The list leaves out further states, from 0.0 up."]}}